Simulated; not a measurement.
{"material": "amorphous Hf₀.₉La₀.₁O₁.₉₅ on GaAs", "family": "amorphous insulators on silicon, germanium and other cubic channels", "design": {"channel": "GaAs", "host": "Hf", "guest": "La", "share": 0.1, "nitrogen": 0}, "what": "one periodic stack of amorphous Hf₀.₉La₀.₁O₁.₉₅ and GaAs(001), with two interfaces", "formula": "Ga48Hf38La4As40O94", "method": "A stack is periodic, with two abrupt interfaces on GaAs(001), and has no native oxide, interlayer, hydrogen or fixed charge. Both of the channel's faces end in Ga. The insulator has just enough extra anions to take the electrons of the faces' cut bonds. The insulator was melted and quenched between the faces by the learned potential PET-MAD, with every mass set to 25 u, under restraints that keep the channel whole, its back bonds free of anions, the anions apart and the film unpolarised. Then r²SCAN relaxed it for up to about eight steps at one k-point, with the channel's inner planes held, and lined up the two sides by the potentials at their atoms. The insulator's edges are medians over 6 cells of the glass alone, which PET-MAD quenched and r²SCAN relaxed. They are from PBE0 with 1/ε∞ of exact exchange, in one snapshot of PET-MAD's zero-point and 300 K vibrations. The channel's edges are HSE06's at r²SCAN's lattice, with the valence edge raised as spin–orbit coupling raises r²SCAN's. The code is our DFT code, but for the channel's lattice and spin–orbit shift and the glass's ε∞, which are VASP's.", "check_against_measurements": {"summary": "This method failed its check, against internal photoemission from one group on 12 channels and photoemission from seven groups on silicon. Between channels, a change in the insulator's conduction edge over the channel's valence edge was 0.68 eV off (root mean square), where 0.5 was allowed and predicting no change gives 0.70. A change of insulator was 0.69 eV off for electrons, against 0.64, and 0.87 for holes, against 0.92. Without silica, both were about twice as far off as predicting no change. Against internal photoemission, the conduction edges of insulators other than silica lay 0.5 eV too low on silicon, on average, and 0.5 eV too high on germanium. Barriers for holes were 0.7 eV too high on average, and Al₂O₃'s and HfO₂'s on silicon 0.9 to 2.3 eV too high. Nine of the alloy channels weren't compared, SiGe among them. The channel's gap, which the barrier for electrons subtracts, is unchecked, as are the density, the permittivity and the bonds.", "properties": {}}, "caveats": ["The potential feels no long-range field, and it sets where the ions near the interface end up, and so the interface's dipole. Melting eight pairs again in r²SCAN moved their mean barriers by up to 0.7 eV, and the standard errors leave that out.", "A stack has a gap if r²SCAN gives it over 0.3 eV at its one k-point. The others are averaged in, and the mean is unsound if they are the majority.", "By our own rule, a cell is partly crystallised if its cations' strongest Bragg peak is over half a perfect crystal's. Glassy ones have 0.15 to 0.4 of it, and some lie between.", "The hybrid's gaps of these glasses can miss those of real films by about 2 eV either way. Silica's is 9.9 eV against a measured 8.9 (Afanas'ev and Stesmans, 2000)."], "this_stack": {"electron_barrier_ev": 2.127, "hole_barrier_ev": 2.718, "r2scan_gap_at_one_k_point_ev": 1.693}, "mean_of_all_stacks": {"electron_barrier_ev": 1.984, "hole_barrier_ev": 2.861, "percent_with_a_gap": 100.0}, "partly_crystallised": false, "strongest_bragg_peak_of_the_cations": 0.228, "mean_atom_of_the_channel_faces": {"bonds_to_insulator_anions": 2.0, "bonds_to_insulator_cations": 0.062, "bonds_along_the_face": 0.0, "share_with_under_four_bonds": 0.062}, "largest_force_left_ev_angstrom": 0.054, "quench_ps": 13.8, "structure_from_learned_potential": {"lattice_angstrom": [[11.336, 0.0, 0.0], [0.0, 11.336, 0.0], [0.0, 0.0, 31.063]], "sites_fractional": [["Ga", 0.9424, 0.9788, 0.4699], ["Ga", 0.2667, 0.279, 0.4452], ["Ga", 0.0262, 0.5244, 0.4598], ["Ga", 0.2488, 0.7424, 0.4591], ["Ga", 0.5279, 0.0282, 0.4652], ["Ga", 0.7568, 0.2276, 0.4528], ["Ga", 0.5233, 0.5112, 0.4472], ["Ga", 0.7594, 0.7183, 0.4688], ["As", 0.1138, 0.3798, 0.4093], ["As", 0.3802, 0.1221, 0.4143], ["As", 0.1197, 0.8838, 0.4208], ["As", 0.3725, 0.6231, 0.4101], ["As", 0.6415, 0.3723, 0.4074], ["As", 0.8791, 0.108, 0.41], ["As", 0.6288, 0.873, 0.4193], ["As", 0.8791, 0.6223, 0.4136], ["Ga", 0.9972, 0.2468, 0.3643], ["Ga", 0.2453, 0.9979, 0.3686], ["Ga", 0.0041, 0.7566, 0.369], ["Ga", 0.2491, 0.5009, 0.3638], ["Ga", 0.5022, 0.2501, 0.3653], ["Ga", 0.7399, 0.9901, 0.3663], ["Ga", 0.5023, 0.7572, 0.3683], ["Ga", 0.7566, 0.5042, 0.3639], ["As", 0.125, 0.125, 0.3193], ["As", 0.375, 0.375, 0.3193], ["As", 0.125, 0.625, 0.3193], ["As", 0.375, 0.875, 0.3193], ["As", 0.625, 0.125, 0.3193], ["As", 0.875, 0.375, 0.3193], ["As", 0.625, 0.625, 0.3193], ["As", 0.875, 0.875, 0.3193], ["Ga", 0.0, 0.0, 0.2737], ["Ga", 0.25, 0.25, 0.2737], ["Ga", 0.0, 0.5, 0.2737], ["Ga", 0.25, 0.75, 0.2737], ["Ga", 0.5, 0.0, 0.2737], ["Ga", 0.75, 0.25, 0.2737], ["Ga", 0.5, 0.5, 0.2737], ["Ga", 0.75, 0.75, 0.2737], ["As", 0.125, 0.375, 0.2281], ["As", 0.375, 0.125, 0.2281], ["As", 0.125, 0.875, 0.2281], ["As", 0.375, 0.625, 0.2281], ["As", 0.625, 0.375, 0.2281], ["As", 0.875, 0.125, 0.2281], ["As", 0.625, 0.875, 0.2281], ["As", 0.875, 0.625, 0.2281], ["Ga", 0.0, 0.25, 0.1825], ["Ga", 0.25, 0.0, 0.1825], ["Ga", 0.0, 0.75, 0.1825], ["Ga", 0.25, 0.5, 0.1825], ["Ga", 0.5, 0.25, 0.1825], ["Ga", 0.75, 0.0, 0.1825], ["Ga", 0.5, 0.75, 0.1825], ["Ga", 0.75, 0.5, 0.1825], ["As", 0.125, 0.125, 0.1369], ["As", 0.375, 0.375, 0.1369], ["As", 0.125, 0.625, 0.1369], ["As", 0.375, 0.875, 0.1369], ["As", 0.625, 0.125, 0.1369], ["As", 0.875, 0.375, 0.1369], ["As", 0.625, 0.625, 0.1369], ["As", 0.875, 0.875, 0.1369], ["Ga", 0.0088, 0.9933, 0.0942], ["Ga", 0.2541, 0.2498, 0.0874], ["Ga", 0.0032, 0.5014, 0.087], ["Ga", 0.255, 0.7437, 0.0914], ["Ga", 0.5059, 0.9987, 0.0866], ["Ga", 0.7515, 0.2482, 0.092], ["Ga", 0.4997, 0.4975, 0.0934], ["Ga", 0.7535, 0.7507, 0.088], ["As", 0.1278, 0.3698, 0.0376], ["As", 0.3895, 0.1349, 0.0373], ["As", 0.1406, 0.8797, 0.0471], ["As", 0.3761, 0.6133, 0.0463], ["As", 0.6235, 0.3769, 0.0479], ["As", 0.8878, 0.1213, 0.0526], ["As", 0.6294, 0.8706, 0.0382], ["As", 0.8952, 0.6449, 0.0395], ["Ga", 0.0279, 0.2035, 0.9999], ["Ga", 0.2554, 0.0077, 0.9973], ["Ga", 0.0063, 0.8139, 0.9904], ["Ga", 0.2624, 0.4912, 0.9924], ["Ga", 0.4962, 0.2866, 0.9899], ["Ga", 0.7779, 0.0024, 0.0022], ["Ga", 0.5194, 0.709, 0.9987], ["Ga", 0.7492, 0.515, 0.0096], ["O", 0.7067, 0.1254, 0.9749], ["O", 0.5337, 0.5805, 0.7641], ["O", 0.8294, 0.613, 0.8234], ["O", 0.5513, 0.7383, 0.5623], ["Hf", 0.7762, 0.2512, 0.9401], ["O", 0.7781, 0.6369, 0.5276], ["Hf", 0.622, 0.2926, 0.5266], ["O", 0.3228, 0.9269, 0.9507], ["O", 0.9391, 0.1833, 0.949], ["O", 0.3427, 0.8149, 0.8766], ["Hf", 0.3479, 0.9918, 0.8869], ["O", 0.9355, 0.0548, 0.5228], ["O", 0.5132, 0.7693, 0.8217], ["O", 0.5182, 0.4368, 0.5024], ["Hf", 0.1826, 0.3987, 0.7954], ["La", 0.1801, 0.8516, 0.6389], ["Hf", 0.7013, 0.2674, 0.7581], ["O", 0.0629, 0.3022, 0.6898], ["Hf", 0.8528, 0.4365, 0.8298], ["O", 0.333, 0.7857, 0.5064], ["O", 0.7727, 0.4052, 0.8827], ["O", 0.2364, 0.2762, 0.8429], ["Hf", 0.6098, 0.7893, 0.6302], ["O", 0.9805, 0.8097, 0.8027], ["O", 0.7161, 0.7854, 0.8583], ["Hf", 0.2101, 0.1406, 0.6047], ["O", 0.3497, 0.1223, 0.7305], ["Hf", 0.3729, 0.6721, 0.8334], ["O", 0.9058, 0.9475, 0.8782], ["O", 0.8295, 0.9917, 0.5985], ["O", 0.1815, 0.6014, 0.9572], ["O", 0.1707, 0.0124, 0.7655], ["Hf", 0.8947, 0.7707, 0.8554], ["O", 0.1071, 0.2423, 0.7783], ["O", 0.4651, 0.5085, 0.5776], ["O", 0.2407, 0.6236, 0.8774], ["O", 0.9961, 0.4924, 0.5173], ["O", 0.3489, 0.4261, 0.6613], ["O", 0.6298, 0.8808, 0.6823], ["O", 0.5299, 0.02, 0.8705], ["O", 0.2941, 0.3766, 0.4886], ["Hf", 0.5559, 0.2004, 0.8754], ["Hf", 0.2248, 0.7087, 0.7322], ["O", 0.7865, 0.3531, 0.7081], ["O", 0.1114, 0.7852, 0.5654], ["Hf", 0.2691, 0.7532, 0.9323], ["O", 0.876, 0.1738, 0.643], ["O", 0.6975, 0.8014, 0.7726], ["O", 0.4593, 0.3651, 0.8701], ["O", 0.3336, 0.0232, 0.5892], ["Hf", 0.5083, 0.4282, 0.8035], ["O", 0.7413, 0.0148, 0.8042], ["Hf", 0.3467, 0.3884, 0.5478], ["O", 0.699, 0.4534, 0.7906], ["O", 0.7314, 0.1674, 0.8828], ["O", 0.3119, 0.8554, 0.71], ["O", 0.611, 0.171, 0.4757], ["Hf", 0.1772, 0.4524, 0.6901], ["Hf", 0.3092, 0.3183, 0.9012], ["O", 0.1313, 0.0933, 0.9733], ["O", 0.4627, 0.248, 0.5543], ["O", 0.4875, 0.9948, 0.5207], ["O", 0.9672, 0.6525, 0.895], ["La", 0.6464, 0.5241, 0.7012], ["Hf", 0.0208, 0.0238, 0.9218], ["Hf", 0.4174, 0.8578, 0.5543], ["Hf", 0.1636, 0.1664, 0.7213], ["Hf", 0.9001, 0.6485, 0.6537], ["O", 0.2535, 0.1928, 0.6622], ["O", 0.6917, 0.4364, 0.5574], ["O", 0.0813, 0.7868, 0.7187], ["Hf", 0.6149, 0.9114, 0.8289], ["O", 0.7989, 0.2711, 0.509], ["O", 0.2224, 0.2813, 0.5703], ["O", 0.4962, 0.1905, 0.6467], ["O", 0.0098, 0.1563, 0.8705], ["O", 0.7849, 0.4108, 0.9664], ["Hf", 0.9247, 0.0044, 0.6552], ["O", 0.5849, 0.2897, 0.9358], ["O", 0.5269, 0.642, 0.6523], ["O", 0.1713, 0.017, 0.8845], ["O", 0.6382, 0.6076, 0.9793], ["O", 0.3365, 0.4925, 0.8083], ["O", 0.9687, 0.6135, 0.5865], ["Hf", 0.6601, 0.6562, 0.8045], ["Hf", 0.3733, 0.5902, 0.6253], ["Hf", 0.9063, 0.3475, 0.6594], ["O", 0.2903, 0.763, 0.7886], ["O", 0.8624, 0.9475, 0.7154], ["O", 0.4257, 0.6941, 0.9503], ["Hf", 0.1159, 0.62, 0.5484], ["O", 0.8369, 0.2652, 0.8035], ["La", 0.6065, 0.5001, 0.9173], ["O", 0.1386, 0.6348, 0.4823], ["O", 0.5458, 0.9352, 0.6013], ["O", 0.8139, 0.4906, 0.6313], ["O", 0.2644, 0.337, 0.7333], ["Hf", 0.6864, 0.9505, 0.7353], ["O", 0.0658, 0.0354, 0.6949], ["O", 0.5326, 0.3441, 0.7358], ["O", 0.8585, 0.8448, 0.4867], ["O", 0.0186, 0.51, 0.6663], ["O", 0.3767, 0.3907, 0.9624], ["O", 0.3197, 0.0354, 0.8236], ["O", 0.9216, 0.3219, 0.5867], ["La", 0.8978, 0.8264, 0.563], ["O", 0.7663, 0.7312, 0.6157], ["Hf", 0.6016, 0.5834, 0.5372], ["O", 0.5256, 0.9633, 0.7717], ["Hf", 0.8563, 0.153, 0.5696], ["O", 0.045, 0.4574, 0.8356], ["Hf", 0.8605, 0.1061, 0.8391], ["O", 0.5427, 0.5641, 0.848], ["O", 0.0998, 0.8397, 0.9412], ["O", 0.0703, 0.0381, 0.6101], ["Hf", 0.5124, 0.1043, 0.5929], ["O", 0.9719, 0.8227, 0.6419], ["O", 0.5783, 0.2555, 0.8135], ["O", 0.7982, 0.643, 0.7032], ["O", 0.2435, 0.53, 0.5766], ["O", 0.6797, 0.1252, 0.7265], ["Hf", 0.0997, 0.54, 0.8976], ["Hf", 0.007, 0.9204, 0.7544], ["O", 0.3439, 0.7609, 0.6058], ["Hf", 0.4091, 0.2681, 0.6943], ["O", 0.9044, 0.9341, 0.9711], ["Hf", 0.144, 0.1137, 0.8259], ["O", 0.1599, 0.5352, 0.7475], ["O", 0.1556, 0.3854, 0.9192], ["O", 0.6065, 0.6357, 0.4741], ["O", 0.2405, 0.6285, 0.672], ["Hf", 0.3519, 0.9645, 0.7611], ["O", 0.6753, 0.169, 0.5719], ["Hf", 0.865, 0.4797, 0.5638], ["O", 0.9829, 0.0539, 0.7973], ["O", 0.3865, 0.1628, 0.9083]]}, "structure_after_r2scan": {"lattice_angstrom": [[11.336, 0.0, 0.0], [0.0, 11.336, 0.0], [0.0, 0.0, 31.063]], "sites_fractional": [["Ga", 0.9312, 0.9779, 0.4696], ["Ga", 0.2651, 0.2804, 0.444], ["Ga", 0.0256, 0.5232, 0.4581], ["Ga", 0.2406, 0.7446, 0.4596], ["Ga", 0.5306, 0.0363, 0.4693], ["Ga", 0.753, 0.2507, 0.4504], ["Ga", 0.5181, 0.5138, 0.447], ["Ga", 0.7521, 0.7184, 0.4677], ["As", 0.1131, 0.3805, 0.4077], ["As", 0.3807, 0.1221, 0.4158], ["As", 0.1131, 0.8845, 0.4205], ["As", 0.3676, 0.6268, 0.4107], ["As", 0.6322, 0.3779, 0.4048], ["As", 0.874, 0.1161, 0.4116], ["As", 0.626, 0.8774, 0.4207], ["As", 0.8768, 0.6226, 0.4134], ["Ga", 0.9956, 0.2447, 0.3643], ["Ga", 0.2443, 0.9971, 0.3691], ["Ga", 0.0023, 0.7559, 0.3686], ["Ga", 0.25, 0.5019, 0.3636], ["Ga", 0.499, 0.2479, 0.3648], ["Ga", 0.7405, 0.993, 0.3673], ["Ga", 0.5016, 0.7579, 0.3688], ["Ga", 0.7571, 0.5053, 0.3633], ["As", 0.125, 0.125, 0.3193], ["As", 0.375, 0.375, 0.3193], ["As", 0.125, 0.625, 0.3193], ["As", 0.375, 0.875, 0.3193], ["As", 0.625, 0.125, 0.3193], ["As", 0.875, 0.375, 0.3193], ["As", 0.625, 0.625, 0.3193], ["As", 0.875, 0.875, 0.3193], ["Ga", 0.0, 0.0, 0.2737], ["Ga", 0.25, 0.25, 0.2737], ["Ga", 0.0, 0.5, 0.2737], ["Ga", 0.25, 0.75, 0.2737], ["Ga", 0.5, 0.0, 0.2737], ["Ga", 0.75, 0.25, 0.2737], ["Ga", 0.5, 0.5, 0.2737], ["Ga", 0.75, 0.75, 0.2737], ["As", 0.125, 0.375, 0.2281], ["As", 0.375, 0.125, 0.2281], ["As", 0.125, 0.875, 0.2281], ["As", 0.375, 0.625, 0.2281], ["As", 0.625, 0.375, 0.2281], ["As", 0.875, 0.125, 0.2281], ["As", 0.625, 0.875, 0.2281], ["As", 0.875, 0.625, 0.2281], ["Ga", 0.0, 0.25, 0.1825], ["Ga", 0.25, 0.0, 0.1825], ["Ga", 0.0, 0.75, 0.1825], ["Ga", 0.25, 0.5, 0.1825], ["Ga", 0.5, 0.25, 0.1825], ["Ga", 0.75, 0.0, 0.1825], ["Ga", 0.5, 0.75, 0.1825], ["Ga", 0.75, 0.5, 0.1825], ["As", 0.125, 0.125, 0.1369], ["As", 0.375, 0.375, 0.1369], ["As", 0.125, 0.625, 0.1369], ["As", 0.375, 0.875, 0.1369], ["As", 0.625, 0.125, 0.1369], ["As", 0.875, 0.375, 0.1369], ["As", 0.625, 0.625, 0.1369], ["As", 0.875, 0.875, 0.1369], ["Ga", 0.0085, 0.9936, 0.0939], ["Ga", 0.2528, 0.2489, 0.0872], ["Ga", 0.0026, 0.5003, 0.0868], ["Ga", 0.254, 0.7439, 0.0911], ["Ga", 0.5046, 0.9979, 0.0864], ["Ga", 0.7501, 0.2489, 0.0917], ["Ga", 0.4987, 0.4974, 0.0929], ["Ga", 0.7525, 0.7498, 0.0878], ["As", 0.1233, 0.3654, 0.0375], ["As", 0.3848, 0.131, 0.0369], ["As", 0.136, 0.8759, 0.0465], ["As", 0.371, 0.6103, 0.0458], ["As", 0.619, 0.3734, 0.0471], ["As", 0.884, 0.1196, 0.0525], ["As", 0.6248, 0.8665, 0.0381], ["As", 0.8915, 0.6413, 0.0388], ["Ga", 0.0224, 0.1984, 0.9992], ["Ga", 0.2494, 0.0021, 0.9964], ["Ga", 0.9986, 0.8071, 0.9906], ["Ga", 0.2572, 0.486, 0.9922], ["Ga", 0.4891, 0.2822, 0.9896], ["Ga", 0.7719, 0.9996, 0.003], ["Ga", 0.5132, 0.7042, 0.9978], ["Ga", 0.7437, 0.5119, 0.0084], ["O", 0.699, 0.1233, 0.9766], ["O", 0.5265, 0.5679, 0.7618], ["O", 0.8156, 0.6031, 0.825], ["O", 0.5431, 0.7438, 0.5616], ["Hf", 0.7673, 0.2457, 0.9399], ["O", 0.7719, 0.6337, 0.5263], ["Hf", 0.6231, 0.3007, 0.5273], ["O", 0.3145, 0.9192, 0.9498], ["O", 0.9302, 0.1772, 0.949], ["O", 0.3324, 0.806, 0.8756], ["Hf", 0.3359, 0.983, 0.8858], ["O", 0.9179, 0.0584, 0.5211], ["O", 0.5017, 0.7574, 0.8198], ["O", 0.5178, 0.4382, 0.5018], ["Hf", 0.1705, 0.3864, 0.7941], ["La", 0.1709, 0.8399, 0.6385], ["Hf", 0.6893, 0.2551, 0.7579], ["O", 0.0528, 0.29, 0.6885], ["Hf", 0.8396, 0.4255, 0.8291], ["O", 0.3249, 0.799, 0.5051], ["O", 0.7596, 0.3943, 0.8819], ["O", 0.225, 0.2667, 0.842], ["Hf", 0.5946, 0.7828, 0.6291], ["O", 0.969, 0.799, 0.8048], ["O", 0.7027, 0.7775, 0.8598], ["Hf", 0.1926, 0.1317, 0.602], ["O", 0.3372, 0.1085, 0.7278], ["Hf", 0.361, 0.662, 0.8327], ["O", 0.8948, 0.9381, 0.879], ["O", 0.8126, 0.9754, 0.6012], ["O", 0.1736, 0.594, 0.9572], ["O", 0.1564, 0.0012, 0.7632], ["Hf", 0.8804, 0.7601, 0.857], ["O", 0.0967, 0.2297, 0.7765], ["O", 0.4537, 0.5108, 0.5753], ["O", 0.2308, 0.6136, 0.8773], ["O", 0.9907, 0.4854, 0.5149], ["O", 0.34, 0.4158, 0.6602], ["O", 0.6287, 0.8702, 0.6815], ["O", 0.5169, 0.0115, 0.8694], ["O", 0.2929, 0.3784, 0.4874], ["Hf", 0.546, 0.1908, 0.8751], ["Hf", 0.2122, 0.6948, 0.7316], ["O", 0.7765, 0.3415, 0.7095], ["O", 0.0967, 0.7708, 0.5664], ["Hf", 0.2603, 0.7445, 0.9317], ["O", 0.8585, 0.1608, 0.6486], ["O", 0.6894, 0.7946, 0.7741], ["O", 0.4484, 0.3558, 0.8694], ["O", 0.2893, 0.9914, 0.5883], ["Hf", 0.497, 0.4172, 0.8019], ["O", 0.7252, 0.0081, 0.8049], ["Hf", 0.3432, 0.3825, 0.5468], ["O", 0.6884, 0.4417, 0.7906], ["O", 0.7206, 0.1571, 0.8835], ["O", 0.2983, 0.8422, 0.709], ["O", 0.6219, 0.1739, 0.4782], ["Hf", 0.1661, 0.4397, 0.6885], ["Hf", 0.2994, 0.3095, 0.9005], ["O", 0.1249, 0.0886, 0.973], ["O", 0.4644, 0.2482, 0.5548], ["O", 0.4871, 0.0058, 0.526], ["O", 0.9571, 0.6451, 0.8966], ["La", 0.6367, 0.5079, 0.6974], ["Hf", 0.0113, 0.0167, 0.9219], ["Hf", 0.4006, 0.8632, 0.556], ["Hf", 0.153, 0.1536, 0.7186], ["Hf", 0.8847, 0.6329, 0.6532], ["O", 0.243, 0.1831, 0.6594], ["O", 0.6775, 0.4419, 0.5629], ["O", 0.0679, 0.7725, 0.72], ["Hf", 0.6025, 0.8996, 0.829], ["O", 0.7897, 0.3278, 0.5025], ["O", 0.2233, 0.2665, 0.5669], ["O", 0.4899, 0.1868, 0.644], ["O", 0.9978, 0.1479, 0.8701], ["O", 0.7775, 0.4062, 0.9655], ["Hf", 0.9073, 0.9899, 0.6583], ["O", 0.5751, 0.2818, 0.9356], ["O", 0.5145, 0.6357, 0.6521], ["O", 0.1601, 0.0095, 0.8841], ["O", 0.6322, 0.6044, 0.9783], ["O", 0.3253, 0.4817, 0.8069], ["O", 0.9548, 0.5944, 0.5857], ["Hf", 0.648, 0.6449, 0.8027], ["Hf", 0.3619, 0.5813, 0.6248], ["Hf", 0.8935, 0.3369, 0.6598], ["O", 0.2772, 0.7503, 0.7878], ["O", 0.8529, 0.9407, 0.7187], ["O", 0.4177, 0.687, 0.9496], ["Hf", 0.1047, 0.6064, 0.5485], ["O", 0.8255, 0.2537, 0.8037], ["La", 0.5929, 0.4931, 0.9169], ["O", 0.1357, 0.6318, 0.483], ["O", 0.5215, 0.9358, 0.6056], ["O", 0.7988, 0.4777, 0.634], ["O", 0.253, 0.3236, 0.7314], ["Hf", 0.6726, 0.9404, 0.7356], ["O", 0.0637, 0.0175, 0.6882], ["O", 0.5213, 0.3312, 0.7349], ["O", 0.8531, 0.8421, 0.487], ["O", 0.0064, 0.4989, 0.6668], ["O", 0.3701, 0.3856, 0.9617], ["O", 0.3049, 0.0231, 0.822], ["O", 0.9115, 0.3121, 0.5885], ["La", 0.884, 0.8092, 0.5635], ["O", 0.75, 0.7172, 0.6156], ["Hf", 0.5947, 0.5878, 0.5374], ["O", 0.5119, 0.9494, 0.7705], ["Hf", 0.8692, 0.1327, 0.5762], ["O", 0.0347, 0.4482, 0.835], ["Hf", 0.8483, 0.0951, 0.8393], ["O", 0.5309, 0.5545, 0.8467], ["O", 0.092, 0.8332, 0.9416], ["O", 0.0315, 0.064, 0.6028], ["Hf", 0.5285, 0.1049, 0.5899], ["O", 0.9596, 0.8126, 0.6419], ["O", 0.5672, 0.2459, 0.8133], ["O", 0.7875, 0.6289, 0.7041], ["O", 0.2314, 0.5167, 0.5772], ["O", 0.6663, 0.1138, 0.7261], ["Hf", 0.0894, 0.5311, 0.8973], ["Hf", 0.9966, 0.9049, 0.7562], ["O", 0.3341, 0.7496, 0.6045], ["Hf", 0.3986, 0.2564, 0.6918], ["O", 0.8979, 0.9291, 0.9722], ["Hf", 0.1314, 0.1041, 0.825], ["O", 0.1485, 0.5215, 0.7461], ["O", 0.1465, 0.3776, 0.919], ["O", 0.5997, 0.6389, 0.4738], ["O", 0.2277, 0.6184, 0.6709], ["Hf", 0.3385, 0.953, 0.7595], ["O", 0.6842, 0.1714, 0.5709], ["Hf", 0.8549, 0.4623, 0.5587], ["O", 0.9713, 0.0411, 0.7978], ["O", 0.3746, 0.154, 0.9079]]}, "definitions": "The barrier for holes is the channel's valence edge less the insulator's, and that for electrons is the insulator's conduction edge less the channel's. By our own rule, the glass's valence edge passes over one filled level for every 20 anions, which in oxides usually puts it 0.2 to 0.7 eV under the highest, and with nitrogen can put it further. Its conduction edge passes over up to as many empty levels that are spread over fewer than ten atoms.", "run_times": ["r²SCAN and HSE06 on the channel's crystal in our DFT code (8 atoms): 46 s on 16 vCPUs (Intel Xeon).", "melt, quench and vibrations of the glass with PET-MAD, 6 runs (106 atoms): 1,339 to 1,938 s each on 4 vCPUs (AMD EPYC).", "r²SCAN relaxation of the glass in our DFT code, 6 runs (106 atoms): 173 to 441 s each on 16 vCPUs (AMD EPYC, Intel Xeon).", "levels of the glass in our DFT code, once with HSE06 and twice with dielectric-dependent PBE0, 6 runs (106 atoms): 516 to 2,639 s each on 16 vCPUs (AMD EPYC, Intel Xeon).", "melt and quench of the insulator on the channel with PET-MAD, 10 runs (224 atoms): 978 to 1,154 s each on 16 vCPUs (AMD EPYC, Intel Xeon).", "r²SCAN relaxation of the stack in our DFT code, 10 runs (224 atoms): 276 to 639 s each on 16 vCPUs (AMD EPYC, Intel Xeon)."]}